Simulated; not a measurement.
{"formula": "Al2SbAs", "space_group": "P-4m2", "property": "a dopant's or impurity's charge states, levels and formation energy", "of": {"defect": "interstitial Zn"}, "series": ["Guests between the atoms in Al2SbAs (P-4m2)", "Zn between the atoms in different crystals"], "results": {"r²SCAN+rVV10": {"method": {"name": "r²SCAN+rVV10 supercell at one k-point, searched from several starting structures in PBEsol, corrected for its size, and set against HSE06's band edges, with the energies of the states that are stable or nearly so from a larger supercell of 96 atoms at four k-points", "program": "VASP 6.6.1 for the supercells and the alignment of the band edges, and our DFT code for the host's permittivities, gap in HSE06 and competing phases, with our own scripts for the search, the relaxations and the size correction", "known_error": "As it's run here, against 10 measured levels of interstitials (all in Si or Ge), this method was 0.08 eV off on average, or 7% of the gap (18% at worst), where guessing mid-gap is 27% off. Any that it didn't find in the gap (2) count as at its edge. That passed our mark. The tests of the method as it's run here weren't blind: the calculation, and our rules for which values count, were refined after results on those cases had been seen, though nothing was fitted to them. Formation energies were checked only for 8 interstitial 3d metals in Si, and were 0.43 eV (16%) from measured ones on average, and mostly too low.", "formation_energies": "They are VASP's, all lowered by 0.01 eV, which is our DFT code's difference from it on single points at a charge of +1, each with its own elements. That is because VASP's PAW files here are lighter."}, "values": {"host_band_gap_in_HSE06_eV": 1.33, "stable_charges": [2, 1, 0], "further_charges_may_be_stable": true, "transition_levels": [{"charges": "+2/+1", "above_valence_band_eV": 0.37, "below_conduction_band_eV": 0.96}, {"charges": "+1/0", "above_valence_band_eV": 0.87, "below_conduction_band_eV": 0.46}], "formation_energy_with_fermi_level_at_valence_band_top_eV": {"+2": 0.64, "+1": 1.01, "0": 1.88}, "formation_energy_with_fermi_level_in_mid_gap_eV": 1.68, "growth_for_these_energies": {"favours_the_defect": "most", "chemical_potentials_from_elements_at_0_K_eV": {"Zn": 0.0}, "in_equilibrium_with": ["elemental Zn"]}, "unpaired_electrons": {"+2": 0, "+1": 1, "0": 0}, "capture_of_a_carrier": {"check_of_the_relaxation_energy": {"method": "r²SCAN+rVV10 in VASP, on its own structures, corrected for each cell's size", "in_the_first_supercell_at_one_k_point_eV": 0.07, "in_96_atoms_with_four_k_points_eV": 0.07}, "charge_before": 0, "captures": "hole", "zero_phonon_line_eV": 0.87, "relaxation_energy_eV": 0.07, "mean_phonon_energy_meV": null, "huang_rhys_factor": null, "classical_barrier_to_nonradiative_capture_eV": null, "emission_peak_if_radiative_eV": 0.8, "emission_width_at_300_K_eV": 0.14}}, "bader_charges": {"method": "Bader's partition of r²SCAN+rVV10's density in our DFT code, on VASP's structures and spins, in units of e. They are usually much smaller than formal charges.", "by_the_cell's_charge": {"+2": {"guest": 0.53, "nearest_neighbours": [{"element": "Al", "count": 6, "mean_charge": 1.97, "in_the_perfect_crystal": 1.99}, {"element": "Sb", "count": 2, "mean_charge": -1.73, "in_the_perfect_crystal": -1.91}, {"element": "As", "count": 2, "mean_charge": -1.92, "in_the_perfect_crystal": -2.06}]}, "+1": {"guest": 0.2, "nearest_neighbours": [{"element": "Al", "count": 4, "mean_charge": 1.94, "in_the_perfect_crystal": 1.99}, {"element": "Sb", "count": 4, "mean_charge": -1.79, "in_the_perfect_crystal": -1.91}, {"element": "As", "count": 2, "mean_charge": -1.99, "in_the_perfect_crystal": -2.06}]}, "0": {"guest": -0.1, "nearest_neighbours": [{"element": "Al", "count": 4, "mean_charge": 1.92, "in_the_perfect_crystal": 1.99}, {"element": "Sb", "count": 4, "mean_charge": -1.82, "in_the_perfect_crystal": -1.91}, {"element": "As", "count": 2, "mean_charge": -2.0, "in_the_perfect_crystal": -2.06}]}}}, "second_code": {"method": "Our DFT code repeated the stable states in r²SCAN+rVV10 as single points on VASP's structures and spins, with its own PAW files and its own energies of the elements. It then searched each for a lower electronic state, with the spin free and the atoms held. The structures, the band edges, any change in a larger supercell and any hydrogen-like estimate are taken from the first calculation, so those aren't checked.", "levels_above_valence_band": {"(+2/+1)": {"VASP_eV": 0.37, "dft_eV": 0.42, "difference_as_percent_of_the_gap": 3.3}, "(+1/0)": {"VASP_eV": 0.87, "dft_eV": 0.89, "difference_as_percent_of_the_gap": 1.5}}, "formation_energy_from_the_elements_in_mid_gap": {"VASP_eV": 1.69, "dft_eV": 1.68, "difference_as_percent": -0.8}, "search_by_charge": {"+2": "It found no state more than 0.05 eV lower.", "+1": "It found no state more than 0.05 eV lower.", "0": "It found no state more than 0.05 eV lower."}}, "g0w0": {"method": "Our DFT code ran G₀W₀ from r²SCAN, without spin–orbit coupling, on the host's own cell, with a k-mesh of 4×4×3, and on the defect's closed shells, with the supercell's 48 sites and one k-point. A closed shell's quasiparticle gives the level with the atoms held, and our own code corrects that for the cell's size, taking its charge as a point. VASP's energy of the relaxation that follows is added where an electron leaves, and subtracted where one arrives. A level that takes several electrons at once is the mean of its steps. These levels weren't converged in the cell's size or checked against measurements, and a d or f level can depend strongly on the functional from which G₀W₀ starts.", "host's_gap_eV": 1.6, "levels": {"(+2/+1)": {"r²SCAN+rVV10's_level_as_percent_of_HSE06's_gap": 28, "G₀W₀'s_level_above_its_valence_band_eV": 0.48, "as_percent_of_its_gap": 30, "steps": [{"from_charge": 2, "to_charge": 1, "G₀W₀'s_level_with_the_atoms_held_eV": 0.89, "r²SCAN+rVV10's_relaxation_energy_eV": 0.42, "change_in_a_larger_supercell_eV": 0.01}]}, "(+1/0)": {"r²SCAN+rVV10's_level_as_percent_of_HSE06's_gap": 65, "G₀W₀'s_level_above_its_valence_band_eV": 1.03, "as_percent_of_its_gap": 65, "steps": [{"from_charge": 0, "to_charge": 1, "G₀W₀'s_level_with_the_atoms_held_eV": 0.92, "r²SCAN+rVV10's_relaxation_energy_eV": 0.07, "change_in_a_larger_supercell_eV": 0.04}]}}}}, "HSE06": {"method": {"name": "HSE06 supercell at one k-point, with the atoms relaxed from where r²SCAN+rVV10 left them after a search in PBEsol, and corrected for its size, with r²SCAN+rVV10's changes of energy in a larger supercell of 96 atoms at four k-points", "program": "Our DFT code, after the semilocal runs in VASP 6.6.1, with our own scripts for the search, the relaxations and the size correction", "known_error": "As it's run here, against 9 measured levels of interstitials (all in Si or Ge), this method was 0.13 eV off on average, or 12% of the gap (28% at worst), where guessing mid-gap is 26% off. Any that it didn't find in the gap (2) count as at its edge. That missed our pass mark, since it lacked over a fifth of the levels. It gave no value for 1 more. The tests of the method as it's run here weren't blind: the calculation, and our rules for which values count, were refined after results on those cases had been seen, though nothing was fitted to them."}, "values": {"host_band_gap_eV": 1.34, "stable_charges": [2, 1, 0], "further_charges_may_be_stable": true, "transition_levels": [{"charges": "+2/+1", "above_valence_band_eV": 0.39, "below_conduction_band_eV": 0.95}, {"charges": "+1/0", "above_valence_band_eV": 0.88, "below_conduction_band_eV": 0.46}], "capture_of_a_carrier": {"check_of_the_relaxation_energy": {"method": "r²SCAN+rVV10 in VASP, on its own structures, corrected for each cell's size", "in_the_first_supercell_at_one_k_point_eV": 0.07, "in_96_atoms_with_four_k_points_eV": 0.07}, "charge_before": 0, "captures": "hole", "zero_phonon_line_eV": 0.88, "relaxation_energy_eV": 0.08, "mean_phonon_energy_meV": null, "huang_rhys_factor": null, "classical_barrier_to_nonradiative_capture_eV": null, "emission_peak_if_radiative_eV": 0.8, "emission_width_at_300_K_eV": 0.15}}}, "DD-RSH-CAM": {"method": {"name": "DD-RSH-CAM supercell at one k-point, with the atoms relaxed from where r²SCAN+rVV10 left them after a search in PBEsol, and corrected for its size, with r²SCAN+rVV10's changes of energy in a larger supercell of 96 atoms at four k-points", "program": "Our DFT code, after the semilocal runs in VASP 6.6.1, with our own scripts for the search, the relaxations and the size correction", "known_error": "As it's run here, against 9 measured levels of interstitials (all in Si or Ge), this method was 0.23 eV off on average, or 20% of the gap (54% at worst), and mostly too high, where guessing mid-gap is 26% off. Any that it didn't find in the gap (2) count as at its edge. That missed our pass mark, since it lacked over a fifth of the levels. It gave no value for 1 more. The tests of the method as it's run here weren't blind: the calculation, and our rules for which values count, were refined after results on those cases had been seen, though nothing was fitted to them."}, "values": {"host_band_gap_eV": 1.42, "stable_charges": [2, 1, 0], "further_charges_may_be_stable": true, "transition_levels": [{"charges": "+2/+1", "above_valence_band_eV": 0.43, "below_conduction_band_eV": 0.99}, {"charges": "+1/0", "above_valence_band_eV": 0.97, "below_conduction_band_eV": 0.45}], "capture_of_a_carrier": {"check_of_the_relaxation_energy": {"method": "r²SCAN+rVV10 in VASP, on its own structures, corrected for each cell's size", "in_the_first_supercell_at_one_k_point_eV": 0.07, "in_96_atoms_with_four_k_points_eV": 0.07}, "charge_before": 0, "captures": "hole", "zero_phonon_line_eV": 0.97, "relaxation_energy_eV": 0.07, "mean_phonon_energy_meV": null, "huang_rhys_factor": null, "classical_barrier_to_nonradiative_capture_eV": null, "emission_peak_if_radiative_eV": 0.9, "emission_width_at_300_K_eV": 0.14}}}}, "agreement": "The functionals r²SCAN+rVV10, HSE06 and DD-RSH-CAM agree that this defect can turn positive (a donor level), and that it is stable at a charge of +2, +1 and 0. A level counts here however deep it is, and needn't dope the crystal. Further charges may be stable in each. Of the levels that can be compared, (+1/0) differs most: r²SCAN+rVV10, HSE06 and DD-RSH-CAM put it 65%, 66% and 68% of the way up their gaps, and differ by 3% of the gap. These results aren't independent: the hybrids start from r²SCAN+rVV10's structures and spins, or from each other's, and try no other charge, and r²SCAN+rVV10 takes HSE06's band edges.", "formation_energy_from_the_elements_in_mid_gap": {"about": "The guest comes from its element at 0 K, and any atom that it replaces returns to its own, so no compound limits their chemical potentials. The Fermi level is in the middle of HSE06's gap, and each method has its own lowest charge there. The elements have r²SCAN's structures and magnetic orders in each method, but for weak moments and moves worth under 0.05 eV, and any change that r²SCAN found in a larger supercell is added in each. Unless it's noted otherwise, the r²SCAN and rev-vdW-DF2 values are VASP's, shifted by our DFT code's difference from it on single points in r²SCAN. The HSE06 value comes from the same code and supercells as its levels, with no dispersion forces. The rev-vdW-DF2 value comes from single points in VASP on r²SCAN's structures and spins, at each charge within 0.5 eV of the lowest in r²SCAN. HSE06's and rev-vdW-DF2's formation energies haven't been checked against measurements.", "r²SCAN+rVV10": {"program": "VASP, shifted towards our DFT code", "charge": 1, "energy_eV": 1.68}, "HSE06": {"program": "our DFT code", "charge": 1, "energy_eV": 1.7, "by_charge_with_fermi_level_at_valence_band_top_eV": {"+2": 0.63, "+1": 1.03, "0": 1.91}}, "rev-vdW-DF2": {"program": "VASP, shifted towards our DFT code", "charge": 1, "energy_eV": 1.54}, "agreement": {"on_the_sign": "they agree", "spread_eV": 0.16, "spread_as_percent_of_the_mean_size": 10}}, "explaining_quantities": {"about": "These are for the first supercell, and the charges that came out stable, except those whose energy is only an estimate. Each functional relaxes from the last one's structure, and stops once it's predicted to gain under 8 meV more (16 in r²SCAN, after its first step), so distances may be a few hundredths of an Å off its own minimum, or still the last one's. One k-point can split bonds that should be equal, by as much as 6% for a soft centre in a narrow gap, and so a splitting of that size doesn't show a real distortion. A guest's move off its site may be false too. Orbitals are Kohn–Sham ones at the supercell's one k-point, which misses the band edges, and count from that functional's own valence-band top with no correction for the cell's charge, so they aren't transition levels. The nearest atoms needn't all be bonded.", "host_band_edges_on_r²SCAN+rVV10's_structure_with_the_mean_potentials_aligned": {"r²SCAN+rVV10": {"valence_band_top_eV": 0.0, "conduction_band_bottom_eV": 1.02}, "HSE06": {"valence_band_top_eV": -0.25, "conduction_band_bottom_eV": 1.08}}, "host_static_permittivity_in_r²SCAN_principal_values": [11.1, 11.1, 11.2], "r²SCAN+rVV10": {"moments_and_shares": "within VASP's atomic spheres", "by_charge": {"+2": {"no_atom_moved_in_this_functional": true, "nearest_atoms_Å": {"As": [2.56, 2.57], "Sb": [2.65, 2.66], "Al": [2.99, 3.01, 3.03, 3.03, 3.04, 3.07]}, "largest_move_of_a_host_atom_Å": 0.18, "the_cell's_moment_μB": 0, "highest_filled_orbital": {"eV": -0.38, "percent_on_the_guest": 0}, "lowest_empty_orbital": {"eV": 0.87, "percent_on_the_guest": 31}}, "+1": {"no_atom_moved_in_this_functional": true, "nearest_atoms_Å": {"Al": [2.74, 2.74, 2.75, 2.75], "Sb": [2.94, 2.96, 2.96, 2.96], "As": [2.95, 2.95]}, "largest_move_of_a_host_atom_Å": 0.12, "the_cell's_moment_μB": 1, "moment_on_the_guest_μB": 0.2, "highest_filled_orbital": {"eV": 0.46, "percent_on_the_guest": 39}, "lowest_empty_orbital": {"eV": 0.74, "percent_on_the_guest": 40}}, "0": {"no_atom_moved_in_this_functional": true, "nearest_atoms_Å": {"Al": [2.7, 2.7, 2.71, 2.71], "As": [2.95, 2.96], "Sb": [2.97, 2.97, 2.98, 3.0]}, "largest_move_of_a_host_atom_Å": 0.09, "the_cell's_moment_μB": 0, "highest_filled_orbital": {"eV": 0.69, "percent_on_the_guest": 40}, "lowest_empty_orbital": {"eV": 1.58, "percent_on_the_guest": 8}}}}, "HSE06": {"moments_and_shares": "Hirshfeld's and Voronoi's, in our DFT code", "by_charge": {"+2": {"nearest_atoms_Å": {"As": [2.56, 2.57], "Sb": [2.65, 2.65], "Al": [3.0, 3.02, 3.04, 3.04, 3.05, 3.08]}, "largest_move_of_a_host_atom_Å": 0.17, "the_cell's_moment_μB": 0, "highest_filled_orbital": {"eV": -0.42, "percent_on_the_guest": 0}, "lowest_empty_orbital": {"eV": 1.25, "percent_on_the_guest": 17}}, "+1": {"nearest_atoms_Å": {"Al": [2.74, 2.74, 2.75, 2.75], "Sb": [2.95, 2.96, 2.97, 2.97], "As": [2.95, 2.95]}, "largest_move_of_a_host_atom_Å": 0.13, "the_cell's_moment_μB": 1, "moment_on_the_guest_μB": 0.25, "highest_filled_orbital": {"eV": 0.57, "percent_on_the_guest": 23}, "lowest_empty_orbital": {"eV": 1.11, "percent_on_the_guest": 22}}, "0": {"nearest_atoms_Å": {"Al": [2.71, 2.71, 2.71, 2.71], "As": [2.95, 2.96], "Sb": [2.98, 2.98, 2.99, 3.0]}, "largest_move_of_a_host_atom_Å": 0.09, "the_cell's_moment_μB": 0, "highest_filled_orbital": {"eV": 0.82, "percent_on_the_guest": 23}, "lowest_empty_orbital": {"eV": 1.93, "percent_on_the_guest": 3}}}}, "DD-RSH-CAM": {"moments_and_shares": "Hirshfeld's and Voronoi's, in our DFT code", "by_charge": {"+2": {"nearest_atoms_Å": {"As": [2.57, 2.58], "Sb": [2.66, 2.67], "Al": [3.0, 3.02, 3.04, 3.04, 3.05, 3.08]}, "largest_move_of_a_host_atom_Å": 0.18, "the_cell's_moment_μB": 0, "highest_filled_orbital": {"eV": -0.42, "percent_on_the_guest": 0}, "lowest_empty_orbital": {"eV": 1.37, "percent_on_the_guest": 16}}, "+1": {"nearest_atoms_Å": {"Al": [2.75, 2.76, 2.76, 2.76], "As": [2.94, 2.94], "Sb": [2.95, 2.96, 2.97, 2.97]}, "largest_move_of_a_host_atom_Å": 0.14, "the_cell's_moment_μB": 1, "moment_on_the_guest_μB": 0.23, "highest_filled_orbital": {"eV": 0.61, "percent_on_the_guest": 22}, "lowest_empty_orbital": {"eV": 1.26, "percent_on_the_guest": 21}}, "0": {"nearest_atoms_Å": {"Al": [2.72, 2.73, 2.73, 2.73], "As": [2.94, 2.95], "Sb": [2.97, 2.97, 2.98, 2.99]}, "largest_move_of_a_host_atom_Å": 0.11, "the_cell's_moment_μB": 0, "highest_filled_orbital": {"eV": 0.84, "percent_on_the_guest": 22}, "lowest_empty_orbital": {"eV": 2.01, "percent_on_the_guest": 4}}}}}, "structure": {"host": {"relaxed_in": "r²SCAN+rVV10", "relaxed_by": "our DFT code", "cell": {"a": 4.179, "c": 5.918}, "sites": [["Al", "2g", 0, 0.5, 0.2691], ["Sb", "1a", 0, 0, 0], ["As", "1c", 0.5, 0.5, 0.5]], "starting_structure": "an ordered model of a disordered alloy, made by putting other elements into a structure from the Materials Project or the Crystallography Open Database and relaxing it with the learned potential PET-OMat"}, "defect_in_r²SCAN+rVV10": {"supercell_vectors_Å": [[-4.179, -8.358, -5.918], [4.179, -8.358, 5.918], [-8.358, 4.179, 5.918]], "the_16_nearest_atoms_from_the_guest_by_charge_Å": {"+2": [["As", 0.01, -2.06, 1.52], ["As", 0.01, 2.07, 1.53], ["Sb", 2.2, 0.0, -1.48], ["Sb", -2.19, -0.02, -1.5], ["Al", 0.0, 0.0, 2.99], ["Al", -2.14, 2.11, 0.13], ["Al", -2.15, -2.13, 0.14], ["Al", 2.16, 2.12, 0.15], ["Al", 2.16, -2.13, 0.15], ["Al", 0.01, -0.01, -3.07], ["As", 0.01, 2.08, -4.39], ["As", 0.01, -2.1, -4.41], ["Sb", -2.06, 4.19, -1.46], ["Sb", 2.09, -4.19, -1.45], ["Sb", 2.11, 4.18, -1.45], ["Sb", -2.07, -4.2, -1.47]], "+1": [["Al", 0.0, 2.17, -1.67], ["Al", -0.02, -2.18, -1.67], ["Al", -2.18, 0.01, 1.66], ["Al", 2.19, 0.01, 1.67], ["Sb", 2.08, -2.08, 0.0], ["As", 0.01, 0.01, 2.95], ["As", -0.01, -0.01, -2.95], ["Sb", -2.09, 2.09, 0.0], ["Sb", 2.1, 2.08, -0.01], ["Sb", -2.11, -2.08, 0.0], ["Al", 0.0, -2.1, 4.32], ["Al", 0.0, 2.11, 4.31], ["Al", -2.11, 0.0, -4.31], ["Al", 2.09, 0.01, -4.33], ["Al", 2.06, 4.18, 1.6], ["Al", 4.18, -2.06, -1.61]], "0": [["Al", 2.16, 0.0, 1.63], ["Al", -0.02, -2.16, -1.63], ["Al", -0.01, 2.15, -1.64], ["Al", -2.16, 0.01, 1.64], ["As", -0.01, -0.01, -2.95], ["As", 0.01, 0.01, 2.96], ["Sb", 2.1, 2.1, -0.01], ["Sb", 2.1, -2.1, 0.0], ["Sb", -2.12, -2.09, 0.0], ["Sb", -2.12, 2.12, 0.0], ["Al", 2.08, 0.01, -4.32], ["Al", -2.1, 0.0, -4.31], ["Al", 0.02, 2.1, 4.31], ["Al", 0.0, -2.08, 4.32], ["Al", 2.08, 4.17, 1.61], ["Al", 2.1, -4.17, 1.61]]}}}, "notes": {"on all the methods": ["Charges from +2 to 0 were calculated, in a supercell of 48 atoms whose images lie 11.1 Å apart. There, at one mean-value k-point, away from Γ, VASP relaxed 83 defect structures with PBEsol, and then, with r²SCAN+rVV10, the best at each charge that the defect held. A relaxation stops, often at its first step in the second functional, once it is predicted to gain under 4 meV more in the first or 8 meV in the second (16 after its first step), and that gain is counted. One that runs out of steps may have up to 50 meV left. The size correction (after Kumagai and Oba) uses a static permittivity of 11.1 to 11.2 by axis. Of the structures in PBEsol, 64 began from random places, at charges of +2, +1 and 0. An earlier best structure at each such charge was also relaxed further in PBEsol, towards a tolerance of 0.2 meV. Where PBEsol left other forms near the best there, the lowest few were relaxed in r²SCAN+rVV10 too. Last, three in PBEsol began from the best structure of a nearby charge. That stage found no clearly lower state that is counted. Since the first supercell's size can decide between close structures, one more of them, at a charge of 0, was relaxed in r²SCAN+rVV10 in a larger one too. No clearly lower state came of that.", "No run was made at a negative charge, since the search stops where PBEsol shows no level of the defect's own for more electrons, so such a state isn't ruled out.", "Only its likeliest places and some random ones were calculated, so a lower one may have been missed.", "A guest that takes a host atom's site, and leaves that atom between the others, can count as this defect too, but the search often misses such forms. The values aren't compared with those of the two as separate defects, which may cost less.", "Only the nearest neighbours are listed, so longer bonds may be left out.", "Every value leaves out spin–orbit coupling, which in r²SCAN+rVV10 narrows the host's gap by 0.17 eV (17%).", "The host was relaxed with its symmetry kept. On a coarser k-mesh that both codes took, VASP's gap with the supercell's PAW files differs from our DFT code's in HSE06 by +0.025 eV (+1.9%), and in DD-RSH-CAM by +0.101 eV (+7.2%). The conduction-band bottom is set by our DFT code's gap, so depths below it from VASP's cells would change by as much against VASP's own.", "DD-RSH-CAM's share of exact exchange comes from the electronic permittivity in r²SCAN, and wasn't made self-consistent. Fitted to the screening in the random-phase approximation on r²SCAN's bands, its inverse range is 1.17 Å⁻¹.", "The search can still miss a lower structure. In 91 settled defects of a random sample, twelve further random starting structures at each charge that they held lowered the least energy at some Fermi level by over 0.1 eV in 11, in r²SCAN's first supercell. The median of those falls was 0.4 eV (17% of the gap), and the largest 1.9 eV. Counting unstable charges too, 27 of 424 states fell by over 0.1 eV. This record's search had one more round than was tested there, and how often that still misses a structure wasn't measured.", "To scale any error here, 0.1 eV is 7.5% of this crystal's gap in HSE06. The tests and other runs of ours that the methods' notes cite mostly used earlier builds of the programs."], "on r²SCAN+rVV10": ["Aligned by the mean electrostatic potential, HSE06's valence-band top lies 0.25 eV below r²SCAN+rVV10's, and its conduction-band bottom 0.06 eV above r²SCAN+rVV10's, whose gap is 1.02 eV with the supercell's settings. Unless it is said below, a deep level stays put while those edges move, so its depth changes by that edge's shift.", "With r²SCAN+rVV10, VASP also relaxed the states that are stable or nearly so in a larger supercell, of 96 atoms whose images lie 14.5 Å apart, and corrected them likewise. That changed their energies by −0.03 eV at +2, −0.02 eV at +1 and +0.03 eV at 0. In that cell they and the perfect crystal were last relaxed with four k-points in place of one, which by itself changed their energies by up to 0.04 eV. The results include those changes, while the structures and the relaxation that follows a capture are the first cell's. Any other charge takes the change of the nearest one that was repeated. Counting from the valence-band top, the first cell alone gave (+2/+1) at 0.36 eV; (+1/0) at 0.83 eV.", "At a charge of +2, it has 2 As at 2.57 Å, 2 Sb at 2.66 Å and 6 Al at 2.99 to 3.07 Å. At a charge of +1, with one unpaired electron and 47% of the atoms' spin on one Zn, it has 4 Al at 2.74 Å, 4 Sb at 2.94 to 2.96 Å and 2 As at 2.95 Å. At a charge of 0, it has 4 Al at 2.71 Å, 2 As at 2.96 Å and 4 Sb at 2.98 Å.", "At a charge of 0 the defect can capture a hole from the valence-band top, which frees 0.87 eV. The atoms then move, by 1.2 amu^½ Å in mass-weighted distance, and give 0.07 eV to phonons, so the emission peaks at 0.80 eV. Of that relaxation, 0.03 eV is the correction for the cell's size, mostly for the ions' polarisation beyond it. The motion and its forces are only those within the cell. They relax too little within the cell for the phonons' energy to be told from noise, but by a classical estimate the band is 0.14 eV wide at half its height at 300 K. As it came, that energy is 35 meV, for a Huang–Rhys factor of 2.0, which is only for information. The two states' parabolas cross 2.4 eV up, which is the classical barrier to capture without light. Any error in HSE06's gap passes into these energies. With so little relaxation the barrier can't be told from noise either. In our tests of an earlier version of this method in GaN, emission peaks were 0.15 to 0.9 eV too low, or 4 to 26% of its gap.", "The chemical potentials rest on energies at 0 K in r²SCAN+rVV10, by our DFT code, of the elements, the host and any competing phases, each relaxed within its symmetry and searched for lower magnetic states in small cells. Those phases were picked from lists of known and predicted crystals by earlier calculations and learned potentials' estimates, so one may have been missed. Unmeasured cells that seem to be only the host with a little of the guest weren't counted."], "on HSE06": ["Our DFT code then relaxed the perfect cell and three of the defect's structures in HSE06, on the same lattice but without dispersion forces. The perfect cell's atoms moved by up to 0.01 Å, which gained 0.01 eV, and the defect's structures were given the same moves beforehand. The valence-band top and the gap of 1.34 eV are HSE06's by our DFT code for the crystal's own cell, whose atoms were relaxed likewise, but on a k-mesh and with its symmetry kept. That widened the gap by 0.01 eV.", "At each structure's end our DFT code searched for a lower electronic state, with the net spin free. The atoms were held in that search, so it can miss a state that is lower only once they have moved. For the states that count it found none more than 0.03 eV lower.", "With r²SCAN+rVV10, VASP also relaxed the states that are stable or nearly so in a larger supercell, of 96 atoms whose images lie 14.5 Å apart, and corrected them likewise. That changed their energies by −0.03 eV at +2, −0.02 eV at +1 and +0.03 eV at 0. In that cell they and the perfect crystal were last relaxed with four k-points in place of one, which by itself changed their energies by up to 0.04 eV. HSE06 wasn't run in that cell, and its energies at those charges are given the same changes. Any other charge takes the change of the nearest one that was repeated.", "As the Fermi level rises through the gap, the defect's charge goes from +2 to +1, then 0. (+2/+1) lies 0.39 eV above the valence-band top and 0.95 eV below the conduction-band bottom. (+1/0) lies 0.88 eV above the valence-band top and 0.46 eV below the conduction-band bottom. No negative state was found to be stable in the gap.", "Counting from the valence-band top, the study from r²SCAN+rVV10's energies, in HSE06's gap of 1.33 eV on r²SCAN's structure, has (+2/+1) at 0.37 eV; (+1/0) at 0.87 eV.", "At a charge of +2, it has 2 As at 2.57 Å, 2 Sb at 2.65 Å and 6 Al at 3.00 to 3.08 Å. At a charge of +1, with one unpaired electron, it has 4 Al at 2.75 Å, 4 Sb at 2.96 Å and 2 As at 2.95 Å. At a charge of 0, it has 4 Al at 2.71 Å, 2 As at 2.96 Å and 4 Sb at 2.98 Å.", "The defect's own relaxation in HSE06 gained 0.00 eV at +2, 0.00 eV at +1 and 0.01 eV at 0.", "At a charge of 0 the defect can capture a hole from the valence-band top, which frees 0.88 eV. The atoms then move, by 1.0 amu^½ Å in mass-weighted distance, and give 0.08 eV to phonons, so the emission peaks at 0.80 eV. Of that relaxation, 0.03 eV is the correction for the cell's size, mostly for the ions' polarisation beyond it. The motion and its forces are only those within the cell. They relax too little within the cell for the phonons' energy to be told from noise, but by a classical estimate the band is 0.15 eV wide at half its height at 300 K. As it came, that energy is 35 meV, for a Huang–Rhys factor of 2.2, which is only for information. The two states' parabolas cross 2.1 eV up, which is the classical barrier to capture without light. Any error in HSE06's gap passes into these energies. With so little relaxation the barrier can't be told from noise either. This hybrid's light, as it's calculated here, wasn't checked against measurement."], "on DD-RSH-CAM": ["Our DFT code then relaxed the perfect cell and three of the defect's structures in DD-RSH-CAM, on the same lattice but without dispersion forces. The perfect cell's atoms moved by up to 0.01 Å, which gained 0.00 eV, and the defect's structures were given the same moves beforehand. The valence-band top and the gap of 1.42 eV are DD-RSH-CAM's by our DFT code for the crystal's own cell, whose atoms were relaxed likewise, but on a k-mesh and with its symmetry kept. That widened the gap by 0.01 eV. DD-RSH-CAM's share of exact exchange falls from 100% at short range to 11% at long range, which is the inverse of the crystal's electronic permittivity, and is half way between at 0.4 Å.", "At each structure's end our DFT code searched for a lower electronic state, with the net spin free. The atoms were held in that search, so it can miss a state that is lower only once they have moved. For the states that count it found none more than 0.03 eV lower.", "With r²SCAN+rVV10, VASP also relaxed the states that are stable or nearly so in a larger supercell, of 96 atoms whose images lie 14.5 Å apart, and corrected them likewise. That changed their energies by −0.03 eV at +2, −0.02 eV at +1 and +0.03 eV at 0. In that cell they and the perfect crystal were last relaxed with four k-points in place of one, which by itself changed their energies by up to 0.04 eV. DD-RSH-CAM wasn't run in that cell, and its energies at those charges are given the same changes. Any other charge takes the change of the nearest one that was repeated.", "As the Fermi level rises through the gap, the defect's charge goes from +2 to +1, then 0. (+2/+1) lies 0.43 eV above the valence-band top and 0.99 eV below the conduction-band bottom. (+1/0) lies 0.97 eV above the valence-band top and 0.45 eV below the conduction-band bottom. No negative state was found to be stable in the gap.", "Counting from the valence-band top, the study from r²SCAN+rVV10's energies, in HSE06's gap of 1.3 eV, has (+2/+1) at 0.37 eV; (+1/0) at 0.87 eV. That puts (+2/+1) 0.96 eV and (+1/0) 0.46 eV below HSE06's conduction-band bottom.", "At a charge of +2, it has 2 As at 2.58 Å, 2 Sb at 2.66 Å and 6 Al at 3.00 to 3.08 Å. At a charge of +1, with one unpaired electron, it has 4 Al at 2.76 Å, 2 As at 2.94 Å and 4 Sb at 2.96 Å. At a charge of 0, it has 4 Al at 2.73 Å, 2 As at 2.95 Å and 4 Sb at 2.98 Å.", "The defect's own relaxation in DD-RSH-CAM gained 0.01 eV at +2, 0.01 eV at +1 and 0.02 eV at 0.", "At a charge of 0 the defect can capture a hole from the valence-band top, which frees 0.97 eV. The atoms then move, by 0.9 amu^½ Å in mass-weighted distance, and give 0.07 eV to phonons, so the emission peaks at 0.90 eV. Of that relaxation, 0.03 eV is the correction for the cell's size, mostly for the ions' polarisation beyond it. The motion and its forces are only those within the cell. They relax too little within the cell for the phonons' energy to be told from noise, but by a classical estimate the band is 0.14 eV wide at half its height at 300 K. As it came, that energy is 35 meV, for a Huang–Rhys factor of 2.0, which is only for information. The two states' parabolas cross 2.8 eV up, which is the classical barrier to capture without light. Any error in DD-RSH-CAM's gap passes into these energies. With so little relaxation the barrier can't be told from noise either. This hybrid's light, as it's calculated here, wasn't checked against measurement."]}, "run_times": ["HSE06 single point, with a search for lower states, in our DFT code, 2 runs (48 to 49 atoms): 80 to 273 s each on 8 vCPUs (AMD EPYC, Intel Xeon).", "HSE06 relaxation, with a search for lower states, in our DFT code, 4 runs (48 to 49 atoms): 55 to 312 s each on 8 vCPUs (AMD EPYC, Intel Xeon).", "HSE06 band edges of the host in our DFT code (4 atoms): 5 s on 16 vCPUs (AMD EPYC).", "HSE06 relaxation of the host's own cell in our DFT code (4 atoms): 9 s on 8 vCPUs (AMD EPYC).", "HSE06 band edges of the host in our DFT code (4 atoms): 7 s on 8 vCPUs (AMD EPYC).", "DD-RSH-CAM single point, with a search for lower states, in our DFT code, 2 runs (48 to 49 atoms): 116 to 368 s each on 8 vCPUs (AMD EPYC, Intel Xeon).", "DD-RSH-CAM relaxation, with a search for lower states, in our DFT code, 4 runs (48 to 49 atoms): 111 to 418 s each on 8 vCPUs (AMD EPYC, Intel Xeon).", "DD-RSH-CAM band edges of the host in our DFT code (4 atoms): 6 s on 16 vCPUs (AMD EPYC).", "DD-RSH-CAM relaxation of the host's own cell in our DFT code (4 atoms): 16 s on 8 vCPUs (Intel Xeon).", "DD-RSH-CAM band edges of the host in our DFT code (4 atoms): 11 s on 8 vCPUs (AMD EPYC).", "HSE06 single point of a reference in our DFT code (2 atoms): 15 s on 8 vCPUs (AMD EPYC).", "r²SCAN+rVV10 single point, with a search for lower states, in our DFT code, 4 runs (48 to 49 atoms): 30 to 133 s each on 8 vCPUs (AMD EPYC, Intel Xeon).", "r²SCAN+rVV10 single point of a reference in our DFT code (2 atoms): 4 s on 8 vCPUs (AMD EPYC).", "G₀W₀ of the host in our DFT code (4 atoms): 9 s on 16 vCPUs (AMD EPYC).", "G₀W₀ of a doped supercell in our DFT code, 2 runs (49 atoms): 51 to 52 s each on 16 vCPUs (Intel Xeon)."]}